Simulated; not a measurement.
{"material": "Pa-3 PdAs₂(110) on P6₃22 Ni₃N(10-11)", "family": "joints between two conductors", "design": {"substrate": "Ni3N", "film": "PdAs2", "fit": 1}, "method": "One abrupt interface between two stoichiometric slabs in vacuum, at 0 K, with the film strained to the substrate. Indices are on the axes of each space group's standard setting. Each crystal was relaxed beforehand in r²SCAN+rVV10 in VASP. The learned potential PET-MAD ranked its faces and endings, and with D3 chose the arrangement, and but for magnetic metals and some other magnets set the film's thinning and inner displacements and each slab's far face, which DFT holds as they are. r²SCAN+rVV10 in our DFT code (PAW, 480 eV, dipole correction) relaxed up to 6 Å on each side of the interface, and the same atoms of each slab alone, for up to three pairs of endings. The values are those of the pair with the highest work of separation less the cost of its two cuts, which is the potential's less what the bare slabs gain in DFT.", "check_against_measurements": {"summary": "The works were compared with published values for 30 pairs. The 6 pairs of solid elements, whose values rest on estimated surface energies, were 0.27 J/m² off (root mean square), but the 24 of a metal on a carbide, nitride or boride, mostly measured as liquid drops and then raised by 28% (the median by which the solid metals' calculated surface energies exceed their liquids' measured surface tensions), were 1.3 J/m² too high on average, and their differences hardly beat predicting none (1.15 against 1.26 J/m²). The work functions of 41 faces, nearly all of elements, were 0.31 eV off, and 0.11 eV too low on average. Works between other compounds, and the distance, are unchecked. About a fifth of the library was added after this comparison: most of its magnets, ordered alloys and semimetals, every crystal of over 24 atoms, and those with Pr, Nd or a noble gas.", "properties": {"work of separation": {"bar": "missed, with an error in a change of 1.18 J/m², against a bar of 0.45 and 1.44 for predicting no change", "least_change_taken_as_resolved": "1.45 J/m²"}, "contact potential": {"bar": "missed, with an error in a change of 0.41 eV, against a bar of 0.30 and 0.82 for predicting no change", "least_change_taken_as_resolved": "0.45 eV"}}}, "warnings": ["Nothing tests how far the two crystals would react in time, or whether this interface could be grown. Other faces, endings or oxygen contents can give very different values."], "substrate": {"formula": "Ni3N", "space_group": "P6_322", "lattice_lengths_A": [4.57, 4.57, 4.228], "face": "(10-11)", "cells_in_the_ending": 1, "outer_planes_before_relaxing": "Ni, Ni at 0.5 Å, Ni at 1.0 Å, NiN at 1.6 Å", "on_the_relaxed_bare_face": "each element's outermost atom lies at a depth of 0.0 Å for Ni and 1.4 Å for N", "bare_work_function_eV": 4.44}, "film": {"formula": "PdAs2", "space_group": "Pa-3", "lattice_lengths_A": [6.01, 6.01, 6.01], "face": "(110)", "cells_in_the_ending": 1, "outer_planes_before_relaxing": "As, Pd₂As₂ at 1.0 Å, As₂ at 2.1 Å (the cut goes through a plane of As₂, and leaves it partly filled, with As)", "on_the_relaxed_bare_face": "each element's outermost atom lies at a depth of 0.0 Å for As and 1.0 Å for Pd", "note": "The lattice lengths are the unstrained crystal's, and the bare levels the strained film's.", "bare_work_function_eV": 4.77}, "fit": "2 cells of PdAs₂(110) on 4 of Ni₃N(10-11), with [001] along [11-2-3], in 105.9 Å² and 200 atoms; the film is strained by +4.1% and −0.4% in the plane and −1.1% along its normal", "values": {"work_of_separation_J_per_m2": 3.22, "shortest_distance_across_A": 2.27, "contact_potential_eV": 0.33}, "standard_errors": {}, "definitions": {"work_of_separation_J_per_m2": "The energy to part the interface into two relaxed slabs, with the film still strained.", "shortest_distance_across_A": "The shortest distance between an atom of the substrate and one of the film.", "contact_potential_eV": "The film's work function less the substrate's, on the bare faces that join."}, "search": ["the learned potential PET-MAD, with D3's dispersion, relaxed 48 placings of 3 pairs of endings, and has a work of separation of 3.43 J/m² for this one", "Ni₃N ends, before relaxing and in one cell of its face, in Ni, Ni at 0.5 Å, Ni at 1.0 Å, NiN at 1.6 Å", "PdAs₂ ends, before relaxing and in one cell of its face, in As, Pd₂As₂ at 1.0 Å, As₂ at 2.1 Å (the cut goes through a plane of As₂, and leaves it partly filled, with As)"], "other_endings": ["in the same DFT with Ni₃N ending in Ni, Ni at 0.5 Å, NiN at 1.1 Å, NiN at 1.6 Å, which ranks 0.51 J/m² behind: contact potential +0.32 eV and work of separation 2.59 J/m², with a bare work function of 4.46 eV for Ni₃N and As–Ni nearest across (its joined cell's furthest atom, of As, moved 0.45 Å)", "in the same DFT with Ni₃N ending in Ni, NiN at 0.6 Å, NiN at 1.1 Å, Ni at 1.4 Å, which ranks 1.13 J/m² behind: contact potential +0.14 eV and work of separation 1.97 J/m², with a bare work function of 4.63 eV for Ni₃N and As–Ni nearest across (its joined cell's furthest atom, of As, moved 0.61 Å)"], "bonding": "shortest distance across 2.27 Å (As–Ni, the film's atom first); contacts within 1.17 times their covalent radii and 0.7 Å of both atoms' shortest: As–Ni 22.7 per nm² at 2.27–2.83 Å, Pd–Ni 17.0 per nm² at 2.53–3.05 Å", "structure": {"cell_A": [[-2.285, 5.791, 0.0], [-15.996, -5.791, 0.0], [0.0, 0.0, 38.4]], "symbols": "Ni N Ni N Ni Ni Ni Ni Ni N Ni N Ni Ni Ni Ni Ni N Ni N Ni Ni Ni Ni Ni N Ni N Ni Ni Ni Ni Ni N Ni N Ni Ni Ni Ni Ni N Ni N Ni Ni Ni Ni Ni N Ni N Ni Ni Ni Ni Ni N Ni N Ni Ni Ni Ni Ni N Ni N Ni Ni Ni Ni Ni N Ni N Ni Ni Ni Ni Ni N Ni N Ni Ni Ni Ni Ni N Ni N Ni Ni Ni Ni Ni N Ni N Ni Ni Ni Ni Ni N Ni N Ni Ni Ni Ni Ni N Ni N Ni Ni Ni Ni Ni N Ni N Ni Ni Ni Ni As Pd Pd As As As As Pd Pd As As As As Pd Pd As As As As Pd Pd As As As As Pd Pd As As As As Pd Pd As As As As Pd Pd As As As As Pd Pd As As As As Pd Pd As As As As Pd Pd As As As As Pd Pd As As As As Pd Pd As As As", "substrate_atoms": 128, "positions_from_the_learned_potential_A": [[-12.94, 1.8, 7.57], [-6.96, -2.44, 7.66], [-7.55, -0.78, 7.9], [-11.44, 0.89, 8.05], [-10.69, 2.57, 8.32], [-9.9, 0.15, 8.79], [-8.34, 3.51, 9.28], [-12.14, 1.02, 9.81], [-8.4, -1.44, 10.23], [-9.14, 0.26, 10.47], [-9.92, 1.93, 10.74], [-6.85, -2.18, 10.96], [-6.1, -0.5, 11.22], [-9.89, -2.98, 11.67], [-12.92, 0.38, 12.16], [-7.6, -2.05, 12.66], [-10.67, 1.26, 13.1], [-9.14, -2.85, 13.35], [-5.33, -1.18, 13.6], [-9.12, 0.49, 13.84], [-8.38, 2.18, 14.09], [-7.58, -0.3, 14.57], [-8.35, -2.69, 15.01], [-9.92, 0.62, 15.5], [-6.07, -1.9, 15.96], [-6.76, -0.22, 16.27], [-12.24, 1.54, 16.46], [-9.16, -2.58, 16.68], [-8.3, -0.93, 17.09], [-9.91, 2.4, 17.29], [-5.95, -0.18, 17.91], [-9.84, -2.57, 18.39], [-8.37, 1.8, 7.57], [-4.67, 3.36, 7.66], [-2.98, -0.78, 7.9], [-6.87, 0.89, 8.05], [-6.12, 2.57, 8.32], [-5.33, 0.15, 8.79], [-3.77, 3.51, 9.28], [-7.57, 1.02, 9.81], [-6.12, 4.36, 10.23], [-4.57, 0.26, 10.47], [-5.35, 1.93, 10.74], [-4.57, 3.61, 10.96], [-1.53, -0.5, 11.22], [-7.61, 2.81, 11.67], [-8.35, 0.38, 12.16], [-5.32, 3.74, 12.66], [-6.09, 1.25, 13.11], [-6.84, 2.94, 13.36], [-3.07, 4.63, 13.62], [-4.55, 0.5, 13.85], [-3.8, 2.18, 14.11], [-3.01, -0.27, 14.58], [-6.02, 3.03, 15.02], [-5.28, 0.62, 15.55], [-3.84, 3.95, 16.04], [-2.27, -0.14, 16.31], [-7.6, 1.43, 16.48], [-6.8, 3.13, 16.68], [-3.8, -0.98, 16.91], [-5.31, 2.35, 17.54], [-1.59, 0.04, 18.03], [-7.69, 3.12, 18.31], [-3.8, 1.8, 7.57], [-16.1, -2.44, 7.66], [-16.69, -0.78, 7.9], [-2.3, 0.89, 8.05], [-1.55, 2.57, 8.32], [-0.76, 0.15, 8.79], [-15.2, -2.28, 9.28], [-3.0, 1.02, 9.81], [-17.54, -1.44, 10.23], [-15.99, -5.53, 10.47], [-0.78, 1.93, 10.74], [-15.99, -2.18, 10.96], [-15.24, -0.5, 11.22], [-3.04, 2.81, 11.67], [-3.78, 0.38, 12.16], [-16.74, -2.05, 12.66], [-1.54, 1.27, 13.1], [-2.29, 2.96, 13.36], [-14.52, -1.15, 13.6], [-16.01, -5.27, 13.85], [-15.26, -3.58, 14.13], [-16.75, -0.25, 14.54], [-1.5, 3.09, 15.04], [-0.78, 0.66, 15.55], [-15.25, -1.77, 16.03], [-16.0, -0.06, 16.22], [-3.11, 1.53, 16.62], [-2.29, 3.2, 16.7], [-17.57, -0.84, 16.88], [-16.75, -3.36, 17.42], [-15.17, 0.15, 17.91], [-2.84, 3.55, 18.5], [-15.22, -3.99, 7.57], [-11.53, -2.44, 7.66], [-12.12, -0.78, 7.9], [-13.73, -4.9, 8.05], [-12.97, -3.22, 8.32], [-14.47, 0.15, 8.79], [-10.63, -2.28, 9.28], [-14.43, -4.77, 9.81], [-12.97, -1.44, 10.23], [-13.71, 0.26, 10.47], [-12.2, -3.86, 10.74], [-11.42, -2.18, 10.96], [-10.67, -0.5, 11.22], [-14.46, -2.98, 11.67], [-15.21, -5.41, 12.16], [-12.17, -2.05, 12.66], [-12.98, -4.51, 13.09], [-13.73, -2.82, 13.37], [-9.92, -1.17, 13.59], [-13.73, 0.52, 13.82], [-10.69, -3.58, 14.08], [-12.2, -0.29, 14.51], [-12.99, -2.68, 15.05], [-14.46, 0.68, 15.51], [-10.7, -1.83, 15.95], [-11.49, -0.14, 16.19], [-14.55, -4.22, 16.59], [-13.72, -2.57, 16.8], [-12.96, -0.87, 17.08], [-12.15, -3.34, 17.26], [-10.63, -0.06, 17.8], [-14.46, -2.47, 18.53], [-10.75, -2.58, 30.83], [-6.7, 1.39, 29.88], [-10.88, -0.31, 29.89], [-4.97, -0.43, 29.92], [-8.33, 3.15, 30.14], [-11.6, 2.02, 29.2], [-8.51, -0.14, 29.1], [-3.54, -0.83, 27.84], [-7.54, -2.28, 28.08], [-5.85, 2.48, 27.93], [-11.57, -1.23, 27.8], [-8.94, 1.27, 27.12], [-5.85, -0.89, 26.83], [-10.65, -0.09, 25.84], [-6.7, 1.33, 25.87], [-8.84, -1.95, 25.9], [-12.4, 1.78, 25.82], [-7.56, 3.55, 24.88], [-4.42, 1.38, 24.71], [-7.54, -2.26, 23.77], [-3.49, -0.81, 23.72], [-9.84, 1.01, 23.77], [-7.52, 0.27, 23.81], [-4.86, 2.8, 22.77], [-9.79, -2.3, 22.59], [-6.64, 1.34, 21.76], [-10.64, -0.06, 21.68], [-4.9, -0.52, 21.68], [-8.48, 3.22, 21.68], [-11.55, 2.18, 20.55], [-8.32, -0.1, 20.73], [-3.72, -0.88, 19.56], [-7.49, -2.11, 19.63], [-6.03, 2.52, 19.74], [-11.34, -1.23, 19.61], [-8.71, 0.94, 18.56], [-2.75, 0.32, 30.83], [-14.7, -1.51, 29.88], [-2.88, 2.59, 29.89], [-12.97, -3.33, 29.92], [-16.33, 0.26, 30.14], [-3.6, 4.92, 29.2], [-16.51, -3.04, 29.1], [-11.54, -3.73, 27.84], [-15.53, -5.18, 28.08], [-13.85, -0.41, 27.93], [-3.57, 1.67, 27.8], [-16.94, -1.63, 27.12], [-13.84, -3.78, 26.83], [-2.65, 2.81, 25.84], [-14.7, -1.56, 25.87], [-0.84, 0.94, 25.9], [-4.4, 4.68, 25.82], [-15.56, 0.66, 24.88], [-12.42, -1.52, 24.71], [-15.56, -5.19, 23.7], [-11.52, -3.72, 23.77], [-1.88, 3.85, 23.66], [-15.53, -2.64, 23.76], [-12.91, -0.11, 22.8], [-1.8, 0.59, 22.44], [-14.61, -1.58, 21.69], [-2.69, 2.8, 21.46], [-12.93, -3.46, 21.73], [-16.46, 0.28, 21.63], [-3.59, 5.0, 20.32], [-16.26, -3.13, 20.62], [-11.66, -3.75, 19.7], [-15.38, -5.07, 19.41], [-13.71, -0.44, 19.58], [-3.65, 1.47, 19.03], [-16.58, -1.47, 18.88]], "relaxed_positions_A": [[-12.94, 1.8, 7.57], [-6.96, -2.44, 7.66], [-7.55, -0.78, 7.9], [-11.44, 0.89, 8.05], [-10.69, 2.57, 8.32], [-9.9, 0.15, 8.79], [-8.34, 3.51, 9.28], [-12.14, 1.02, 9.81], [-8.4, -1.44, 10.23], [-9.14, 0.26, 10.47], [-9.92, 1.93, 10.74], [-6.85, -2.18, 10.96], [-6.1, -0.5, 11.22], [-9.89, -2.98, 11.67], [-12.92, 0.38, 12.16], [-7.6, -2.05, 12.66], [-10.66, 1.27, 13.11], [-9.14, -2.84, 13.35], [-5.34, -1.18, 13.61], [-9.12, 0.49, 13.84], [-8.38, 2.18, 14.09], [-7.58, -0.29, 14.58], [-8.36, -2.68, 15.02], [-9.91, 0.63, 15.5], [-6.08, -1.91, 15.97], [-6.76, -0.23, 16.29], [-12.22, 1.52, 16.49], [-9.16, -2.59, 16.7], [-8.3, -0.92, 17.1], [-9.92, 2.41, 17.29], [-5.91, -0.14, 17.91], [-9.86, -2.52, 18.39], [-8.37, 1.8, 7.57], [-4.67, 3.36, 7.66], [-2.98, -0.78, 7.9], [-6.87, 0.89, 8.05], [-6.12, 2.57, 8.32], [-5.33, 0.15, 8.79], [-3.77, 3.51, 9.28], [-7.57, 1.02, 9.81], [-6.12, 4.36, 10.23], [-4.57, 0.26, 10.47], [-5.35, 1.93, 10.74], [-4.57, 3.61, 10.96], [-1.53, -0.5, 11.22], [-7.61, 2.81, 11.67], [-8.35, 0.38, 12.16], [-5.32, 3.74, 12.66], [-6.09, 1.26, 13.12], [-6.84, 2.94, 13.36], [-3.07, 4.63, 13.62], [-4.55, 0.49, 13.84], [-3.79, 2.18, 14.12], [-3.01, -0.26, 14.59], [-6.02, 3.04, 15.02], [-5.28, 0.62, 15.54], [-3.82, 3.95, 16.04], [-2.27, -0.16, 16.32], [-7.6, 1.42, 16.5], [-6.82, 3.13, 16.68], [-3.79, -0.99, 16.92], [-5.31, 2.36, 17.48], [-1.53, 0.01, 18.01], [-7.67, 3.14, 18.32], [-3.8, 1.8, 7.57], [-16.1, -2.44, 7.66], [-16.69, -0.78, 7.9], [-2.3, 0.89, 8.05], [-1.55, 2.57, 8.32], [-0.76, 0.15, 8.79], [-15.2, -2.28, 9.28], [-3.0, 1.02, 9.81], [-17.54, -1.44, 10.23], [-15.99, -5.53, 10.47], [-0.78, 1.93, 10.74], [-15.99, -2.18, 10.96], [-15.24, -0.5, 11.22], [-3.04, 2.81, 11.67], [-3.78, 0.38, 12.16], [-16.74, -2.05, 12.66], [-1.53, 1.28, 13.11], [-2.29, 2.96, 13.36], [-14.52, -1.15, 13.61], [-16.01, -5.27, 13.85], [-15.26, -3.59, 14.13], [-16.75, -0.25, 14.54], [-1.49, 3.09, 15.03], [-0.78, 0.66, 15.55], [-15.23, -1.77, 16.05], [-16.0, -0.06, 16.22], [-3.1, 1.52, 16.65], [-2.27, 3.18, 16.7], [-17.57, -0.86, 16.88], [-16.73, -3.37, 17.43], [-15.17, 0.13, 17.9], [-2.82, 3.5, 18.48], [-15.22, -3.99, 7.57], [-11.53, -2.44, 7.66], [-12.12, -0.78, 7.9], [-13.73, -4.9, 8.05], [-12.97, -3.22, 8.32], [-14.47, 0.15, 8.79], [-10.63, -2.28, 9.28], [-14.43, -4.77, 9.81], [-12.97, -1.44, 10.23], [-13.71, 0.26, 10.47], [-12.2, -3.86, 10.74], [-11.42, -2.18, 10.96], [-10.67, -0.5, 11.22], [-14.46, -2.98, 11.67], [-15.21, -5.41, 12.16], [-12.17, -2.05, 12.66], [-12.97, -4.5, 13.1], [-13.73, -2.82, 13.37], [-9.92, -1.16, 13.59], [-13.72, 0.52, 13.82], [-10.68, -3.59, 14.09], [-12.2, -0.28, 14.51], [-12.98, -2.68, 15.05], [-14.46, 0.67, 15.51], [-10.69, -1.84, 15.95], [-11.49, -0.16, 16.19], [-14.54, -4.22, 16.58], [-13.72, -2.59, 16.81], [-12.96, -0.89, 17.06], [-12.15, -3.35, 17.28], [-10.61, -0.09, 17.8], [-14.46, -2.45, 18.53], [-10.74, -2.57, 30.85], [-6.7, 1.39, 29.9], [-10.87, -0.3, 29.92], [-4.97, -0.43, 29.94], [-8.33, 3.15, 30.17], [-11.59, 2.03, 29.23], [-8.51, -0.14, 29.13], [-3.53, -0.83, 27.86], [-7.53, -2.28, 28.1], [-5.85, 2.49, 27.95], [-11.56, -1.22, 27.83], [-8.93, 1.27, 27.14], [-5.84, -0.88, 26.85], [-10.64, -0.08, 25.86], [-6.7, 1.34, 25.9], [-8.83, -1.95, 25.92], [-12.4, 1.79, 25.84], [-7.56, 3.56, 24.9], [-4.41, 1.38, 24.74], [-7.54, -2.26, 23.79], [-3.49, -0.81, 23.75], [-9.83, 1.02, 23.8], [-7.52, 0.27, 23.84], [-4.87, 2.82, 22.81], [-9.79, -2.3, 22.6], [-6.65, 1.35, 21.79], [-10.64, -0.05, 21.72], [-4.9, -0.51, 21.7], [-8.47, 3.24, 21.7], [-11.54, 2.17, 20.55], [-8.32, -0.08, 20.72], [-3.72, -0.86, 19.56], [-7.49, -2.11, 19.62], [-5.99, 2.54, 19.77], [-11.37, -1.19, 19.65], [-8.73, 0.97, 18.58], [-2.74, 0.32, 30.85], [-14.69, -1.51, 29.9], [-2.87, 2.59, 29.92], [-12.97, -3.32, 29.94], [-16.33, 0.26, 30.17], [-3.6, 4.92, 29.23], [-16.5, -3.03, 29.13], [-11.53, -3.73, 27.86], [-15.53, -5.18, 28.1], [-13.84, -0.41, 27.95], [-3.56, 1.67, 27.83], [-16.93, -1.63, 27.14], [-13.84, -3.78, 26.85], [-2.64, 2.81, 25.86], [-14.69, -1.56, 25.9], [-0.84, 0.95, 25.92], [-4.4, 4.68, 25.84], [-15.56, 0.66, 24.9], [-12.41, -1.51, 24.74], [-15.56, -5.18, 23.73], [-11.52, -3.71, 23.79], [-1.88, 3.86, 23.7], [-15.54, -2.63, 23.79], [-12.9, -0.09, 22.83], [-1.78, 0.57, 22.46], [-14.62, -1.56, 21.74], [-2.68, 2.8, 21.53], [-12.93, -3.43, 21.76], [-16.45, 0.3, 21.66], [-3.58, 5.0, 20.29], [-16.26, -3.1, 20.61], [-11.65, -3.72, 19.73], [-15.36, -5.03, 19.41], [-13.73, -0.42, 19.63], [-3.74, 1.49, 19.08], [-16.61, -1.45, 18.9]], "largest_force_eV_per_A": 0.036}, "run_times": ["structure search with the learned potential PET-MAD and D3 (200 atoms): 408 s on 16 vCPUs (AMD EPYC).", "r²SCAN+rVV10 relaxation of a slab in our DFT code, 7 runs (72 to 200 atoms): 416 to 3,024 s each on 16 vCPUs (Intel Xeon).", "r²SCAN+rVV10 single point of a slab in our DFT code, 7 runs (72 to 200 atoms): 125 to 1,342 s each on 16 vCPUs (AMD EPYC, Intel Xeon)."]}